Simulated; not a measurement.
{"formula": "CaP2", "space_group": "P2_1/c", "property": "spin–orbit splittings at the band edges", "method": {"name": "r²SCAN with spin–orbit coupling", "program": "dft", "known_error": "In our tests on 11 semiconductors with no atom heavier than tellurium, r²SCAN's split-off energies were typically 5% under the measured ones (in Carrier and Wei, arXiv:cond-mat/0403409), while its gaps are usually too narrow, and its spin splittings have had only one test against measurement (Sakano et al., arXiv:1205.3005)."}, "notes": ["The bands, and so the gap, were made self-consistent with spin–orbit coupling, with no atom moved.", "The crystal has an inversion, which with time reversal keeps every level twofold, so no band's spins are split.", "Coordinates of k are in the reciprocal axes of the conventional cell."], "caution": "The crystal's structure or ground state is in some doubt; see the notes after the results.", "values": {"r²SCAN_gap_without_the_coupling_eV": 1.09, "r²SCAN_gap_with_the_coupling_eV": 1.09, "valence_top_at": "zone-boundary point k = (0.5, 0, 0)", "conduction_bottom_at": "Γ", "valence_spin_splitting_meV": 0, "valence_spin_splitting_coefficient_α_eV_Å": 0, "conduction_spin_splitting_meV": 0, "conduction_spin_splitting_coefficient_α_eV_Å": 0}, "structure": {"cell": {"a": 5.895, "b": 11.537, "c": 7.35, "beta": 127.43}, "sites": [["Ca", "2a", 0, 0, 0], ["Ca", "4e", 0.3135, 0.1687, 0.6988], ["P", "4e", 0.1413, 0.6832, 0.3182], ["P", "4e", 0.2575, 0.6336, 0.9072], ["P", "4e", 0.4306, 0.5973, 0.2666]], "relaxed_in": "r²SCAN", "starting_structure": "a guess, made by putting other elements into another crystal's structure, and relaxing or resizing it with learned potentials"}, "ground_state": {"method": "r²SCAN", "program": "dft", "energy_above_hull_meV_per_atom": 45, "magnetic_order": "none"}, "notes_on_the_results": {"notes": ["Without the coupling, neither edge is a threefold level that lies clear of the other bands, so no split-off energy is given.", "The remaining notes are on the crystal's structure and ground state.", "Learned potentials relaxed some other structures of this formula and put them higher, and DFT didn't calculate them, so one may still be lower.", "At its size, the gap in r²SCAN is typically 20 to 40% too narrow, by our tests, and can be under half the real one."]}, "run_times": {"this_property": ["r²SCAN+SOC single point with band energies (18 atoms, 24 k-points, with a search for the band edges over many further k-points): 17 s on 16 vCPUs (AMD EPYC)."]}}